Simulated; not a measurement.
{"formula": "Zr5TiCo6", "space_group": "C2/m", "property": "relaxed structure and formation energy", "method": {"name": "r²SCAN", "program": "dft", "known_error": "On magnetic metals in our tests, it missed measured formation enthalpies by 0.08 eV per atom and volumes by 2% on average. Its competing phases and elements may have used any of our builds. Put on one zero, their energies agreed within 0.13 meV per atom in nine of ten, but about one magnetic run in fifty ended in another state."}, "notes": ["A learned potential took the relaxation's first steps, and DFT finished it. No distortion of lower symmetry was looked for, except any that an order of spins or orbitals brings, so the crystal may be unstable against one.", "The hull is built from a list of measured and predicted phases of these elements, in the same method. Most of those were relaxed by a learned potential and then loosely by DFT, which in a few left the potential's cell as it was.", "In our tests the cohesive energies of 22 transition metals missed by 0.4 eV per atom on average, and a compound carries its elements' errors in proportion.", "The states at the Fermi level are averaged over about 0.1 eV.", "A label such as Zr1 counts that element's sites, in the structure's order.", "The formation energy is relative to ω-Zr (lower in r²SCAN than its usual form), ω-Ti (lower in r²SCAN than its usual form) and ferromagnetic fcc Co (lower in r²SCAN than its usual form).", "Our list of phases has no other structure of this formula, so none was compared.", "r²SCAN puts the magnetic metals Cr, Fe and Co too low in energy beside many of their compounds, so one that has been made can seem unstable, most of all where that element is among its competing phases. In our tests, the formation energies of CoSb, Co₂P, Zr₂Co, HfCo₂, FeGe, FeSi and Cr₃Si lay about 0.1 to 0.2 eV per atom above measured ones, but those of Pt's alloys with Cr or Fe (CrPt₃, FePt, FePt₃ and Fe₃Pt) lay about as far below.", "r²SCAN can give a metal moments that are too large, or that the real one lacks, and can choose the wrong order."], "structure": {"cell": {"a": 14.605, "b": 4.191, "c": 6.337, "beta": 102.57}, "sites": [["Zr", "2a", 0, 0, 0], ["Zr", "4i", 0.3254, 0, 0.9119], ["Zr", "4i", 0.3295, 0, 0.415], ["Ti", "2c", 0, 0, 0.5], ["Co", "4i", 0.1392, 0, 0.3262], ["Co", "4i", 0.1395, 0, 0.8137], ["Co", "4i", 0.4999, 0, 0.2659]], "relaxed_in": "r²SCAN", "before_relaxation": {"source": "a calculated one from the Alexandria database", "space_group": "C2/m", "cell": {"a": 14.796, "b": 4.07, "c": 6.447, "beta": 102.61}, "sites": [["Zr", "2a", 0, 0, 0], ["Zr", "4i", 0.3242, 0, 0.9111], ["Zr", "4i", 0.3284, 0, 0.4145], ["Ti", "2c", 0, 0, 0.5], ["Co", "4i", 0.1373, 0, 0.3255], ["Co", "4i", 0.1382, 0, 0.8129], ["Co", "4i", 0.4996, 0, 0.2717]]}}, "values": {"formation_energy_eV_per_atom": -0.263, "energy_above_hull_meV_per_atom": 70, "cohesive_energy_eV_per_atom": 5.39, "band_gap_eV": 0.0, "states_at_fermi_level_per_eV_per_atom": 0.49, "unenhanced_sommerfeld_coefficient_mJ_per_K2_per_mol_of_atoms": 1.15, "density_g_per_cm3": 7.52, "volume_Å3_per_atom": 15.77, "magnetic_order": "antiferromagnetic", "kind_of_order_is_decided_in_this_method": true, "net_moment_μB_per_formula_unit": 0.0, "dimensions_of_bonding": 3, "is_polar": false, "nearest_neighbours_Å": {"Ti–Co": 2.51, "Zr–Co": 2.56}, "neighbours": {"Zr1": "8 Co (2 at 2.56, 2 at 2.57 and 4 at 2.69 Å), 2 Ti at 3.17 Å and 4 Zr at 3.25 Å", "Zr2": "7 Co at 2.65 to 3.01 Å and 8 Zr at 3.16 to 3.43 Å", "Zr3": "7 Co (4 at 2.64, 1 at 2.71 and 2 at 2.85 Å), 6 Zr at 3.16 to 3.47 Å and 2 Ti at 3.21 Å", "Ti": "8 Co (2 at 2.51, 2 at 2.52 and 4 at 2.57 Å) and 6 Zr (2 at 3.17 and 4 at 3.21 Å)", "Co1 and Co2": "1 Ti at 2.51 to 2.52 Å, 6 Zr at 2.56 to 2.71 Å and 3 Co at 2.89 to 3.09 Å", "Co3": "2 Ti at 2.57 Å, 6 Zr at 2.69 to 3.01 Å and 5 Co (4 at 2.89 and 1 at 2.97 Å)"}, "lowest_mixture_of_other_formulas": [{"formula": "ZrCo", "space_group": "Pm-3m", "share_of_atoms": 0.833, "formation_energy_eV_per_atom": -0.318, "structure_is_from": "the Materials Project"}, {"formula": "TiCo", "space_group": "Pm-3m", "share_of_atoms": 0.167, "formation_energy_eV_per_atom": -0.408, "structure_is_from": "the Materials Project"}], "energy_above_that_mixture_meV_per_atom": 70}, "notes_on_the_results": {"notes": ["The relaxed crystal is itself among the listed phases, one from Alexandria."]}, "run_times": {"relaxation_and_ground_state": ["The learned potential PET-OMat, first guess at the structure, which DFT may not use (12 atoms): 11 s on 4 vCPUs (AMD EPYC).", "r²SCAN single point, 2 runs (12 atoms): 19 s (200 k-points, light settings) and 30 s (72 k-points, spin-polarised) on 4 vCPUs (AMD EPYC).", "r²SCAN single point, 44 runs (spin-polarised): from 8 s (12 atoms, 200 k-points, light settings) to 2.6 min (24 atoms, 288 k-points) on 16 vCPUs (AMD EPYC), summing to 33 min.", "r²SCAN relaxation, 5 runs (spin-polarised): from 50 s (12 atoms, 225 k-points, 7 steps) to 1.9 min (24 atoms, 120 k-points, 5 steps) on 16 vCPUs (AMD EPYC), summing to 6.3 min.", "r²SCAN single point, 6 runs (spin-polarised, light settings): from 36 s (12 atoms, 200 k-points) to 12 min (24 atoms, 100 k-points) on 16 vCPUs (AMD EPYC), summing to 22 min.", "r²SCAN single point with band energies (24 atoms, 288 k-points, bands at 194 k-points, spin-polarised): 2.5 min on 16 vCPUs (AMD EPYC).", "Together these used 17 vCPU-hours."]}}